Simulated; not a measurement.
{"formula": "SmSF", "space_group": "P4/nmm", "property": "shifts of the vibrations at Γ with pressure", "method": {"name": "harmonic modes at Γ, from force constants by perturbation theory in r²SCAN, in cells with 2% less and more volume, with the shape and atoms relaxed", "program": "Our DFT code, with our own scripts for the modes and their slopes", "known_error": "In our tests on 14 insulators without moments, half of 62 measured slopes, all under 10 cm⁻¹ per GPa, were met within 0.4, and nine in ten within 1.1."}, "notes": ["A Grüneisen parameter is −d ln ν/d ln V, and a slope is that times the frequency over the bulk modulus, both at zero pressure and 0 K.", "In our tests, two codes' Grüneisen parameters differed by up to 0.15 for lines above 170 cm⁻¹, and mostly by up to 0.4 for those from 90 to 150, and none under 90 was compared. For a line near 90 cm⁻¹ that pressure softens fast, they were −5.9 and −4.4.", "Polar modes are taken at their transverse frequencies.", "Our tests of these vibrations against measurement had no crystal with a partly filled 4f shell in the core.", "The remaining notes are on the crystal's structure and ground state.", "Sm is calculated as trivalent, with its 4f electrons held in the core, so their moment and levels are left out. Its PAW file is pslibrary's, regenerated with an added f projector that was set by agreement with VASP.", "Sm's empty 4f level may really lie below the conduction band, and narrow the gap.", "The gap in r²SCAN is typically 20 to 30% too narrow, by our tests."], "values": {"highest_mode_slope_cm-1_per_GPa": 4.5, "highest_mode_gruneisen_parameter": 1.38, "least_gruneisen_parameter_of_modes_from_50_cm-1": 1.38, "modes": [{"frequency_cm-1": 92, "symmetry": "Eg", "allowed_in": "Raman", "gruneisen_parameter": 2.0, "slope_cm-1_per_GPa": 1.6, "kinetic_energy_and_motion": "Sm 95%"}, {"frequency_cm-1": 165, "symmetry": "A1g", "allowed_in": "Raman", "gruneisen_parameter": 1.7, "slope_cm-1_per_GPa": 2.5, "kinetic_energy_and_motion": "Sm 100%"}, {"frequency_cm-1": 200, "symmetry": "A2u", "allowed_in": "infrared", "gruneisen_parameter": 3.05, "slope_cm-1_per_GPa": 5.5, "kinetic_energy_and_motion": "S 53%, Sm 25%, F 22%"}, {"frequency_cm-1": 206, "symmetry": "Eu", "allowed_in": "infrared", "gruneisen_parameter": 2.91, "slope_cm-1_per_GPa": 5.3, "kinetic_energy_and_motion": "F 51%, S 26%, Sm 24%; stretches Sm–F"}, {"frequency_cm-1": 216, "symmetry": "Eu", "allowed_in": "infrared", "gruneisen_parameter": 2.19, "slope_cm-1_per_GPa": 4.2, "kinetic_energy_and_motion": "S 58%, F 40%"}, {"frequency_cm-1": 252, "symmetry": "Eg", "allowed_in": "Raman", "gruneisen_parameter": 1.78, "slope_cm-1_per_GPa": 4.0, "kinetic_energy_and_motion": "S 92%"}, {"frequency_cm-1": 273, "symmetry": "B1g", "allowed_in": "Raman", "gruneisen_parameter": 2.13, "slope_cm-1_per_GPa": 5.2, "kinetic_energy_and_motion": "F 100%; stretches Sm–F"}, {"frequency_cm-1": 277, "symmetry": "A1g", "allowed_in": "Raman", "gruneisen_parameter": 1.41, "slope_cm-1_per_GPa": 3.5, "kinetic_energy_and_motion": "S 100%"}, {"frequency_cm-1": 314, "symmetry": "Eg", "allowed_in": "Raman", "gruneisen_parameter": 1.61, "slope_cm-1_per_GPa": 4.5, "kinetic_energy_and_motion": "F 97%; stretches Sm–F"}, {"frequency_cm-1": 360, "symmetry": "A2u", "allowed_in": "infrared", "gruneisen_parameter": 1.38, "slope_cm-1_per_GPa": 4.5, "kinetic_energy_and_motion": "F 69%, S 31%; stretches Sm–F"}], "bulk_modulus_GPa": 112, "percent_change_of_axes_for_1_percent_of_volume": {"a": 0.32, "c": 0.36}}, "structure": {"origin_choice": 2, "cell": {"a": 3.875, "c": 6.878}, "sites": [["Sm", "2c", 0.25, 0.25, 0.2274], ["S", "2c", 0.25, 0.25, 0.6473], ["F", "2a", 0.75, 0.25, 0]], "relaxed_in": "r²SCAN", "starting_structure": "a measured one from the Crystallography Open Database"}, "ground_state": {"method": "r²SCAN", "program": "our DFT code", "energy_above_hull_meV_per_atom": 0, "magnetic_order_without_4f_moments": "none"}, "notes_on_the_results": {"notes": ["A separate calculation of its harmonic spectrum, by frozen waves, found no imaginary mode at its own wavevectors."]}, "run_times": {"this_property": ["Our DFT code, r²SCAN relaxation in a fixed cell, 5 runs (6 atoms, 384 k-points): from 8 s (1 step) to 18 s (4 steps) on 4 vCPUs (AMD EPYC), summing to 61 s.", "Our DFT code, r²SCAN DFPT Γ-point phonons with their ground state, 3 runs (6 atoms, 150 k-points): 91 to 96 s each on 4 vCPUs (Intel Xeon), summing to 4.7 min.", "Together these used 23 vCPU-minutes."]}}